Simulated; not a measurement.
{"formula": "YTl3", "space_group": "Pm-3m", "property": "dilute substitutional solute", "of": {"solute": "Sn"}, "method": {"name": "r²SCAN supercell, relaxed in a fixed cell and corrected for its strain", "program": "dft", "known_error": "In pure non-magnetic metals, plain r²SCAN missed 22 measured heats of solution by 0.13 eV on average and up to 0.5, 32 changes of volume by 0.6 Å³ and up to 3.8, with transition metals' the worst, and 18 bindings with a vacancy by 0.07 eV and up to 0.2, and all three heats at saturation were 0.3 to 0.7 eV too high; no compound was checked."}, "notes": ["One atom of Sn took the place of one of Tl or Y in a supercell of 48 atoms that repeats every 11.6 Å, and the atoms were relaxed in the fixed cell. Each of two unlike sites was calculated.", "The values leave out spin–orbit coupling."], "caution": "The crystal's structure or ground state is in some doubt; see the notes after the results.", "structure": {"cell": {"a": 4.732}, "sites": [["Y", "1a", 0, 0, 0], ["Tl", "3c", 0, 0.5, 0.5]], "relaxed_in": "r²SCAN", "starting_structure": "a measured one from the Crystallography Open Database"}, "values": {"replaces": "Tl", "heat_of_solution_from_its_element_eV": -0.31, "chemical_potential_of_the_replaced_atom_for_that_heat_from_its_element_eV": -0.07, "heat_of_solution_at_saturation_eV": 0.26, "change_of_volume_Å3_per_solute_atom": -0.5, "strongest_binding_with_a_neighbouring_vacancy_that_is_not_rare_at_that_chemical_potential_eV": 0.02, "that_vacancy_is_of": "Tl"}, "ground_state": {"method": "r²SCAN", "program": "dft", "energy_above_hull_meV_per_atom": 0, "magnetic_order": "none"}, "notes_on_the_results": {"notes": ["Its heat of solution on Tl is −0.31 eV, counted from grey Sn (space group Fd-3m), so dissolving it gives off heat. That is for the growth of the host that favours the solute most, with a chemical potential, counted from the element at 0 K, of −0.07 eV for Tl, in equilibrium with solid Y₃Tl₅ from the Materials Project. The heat would be 1.21 eV on Y, in the growth that favours each. So those differences needn't be site preferences. The Sn prefers the site of Tl to that of Y by 1.74 eV where the host is grown poorest in Tl, and the site of Tl to that of Y by 1.45 eV where it is poorest in Y. At saturation the heat on Tl is 0.26 eV, with chemical potentials, counted from the elements at 0 K, of −0.50 eV for Sn and 0.00 eV for Tl, in equilibrium with elemental Tl and solid YSn (structure by analogy). That heat depends on how stable solid YSn really is, for which only a predicted structure was used. The higher the heat at saturation, the less dissolves. r²SCAN puts grey tin about 0.1 eV too low beside the metal, which raises a heat that is counted from it.", "With the Sn on Tl, relaxing moves the nearest atoms: 4 Y by 0.08 Å inwards; 8 Tl by 0.02 Å outwards. The Sn stays on the site, and as nearest neighbours has 4 Y at 3.27 Å and 8 Tl at 3.36 Å. By the cell's stress and the host's bulk modulus, each atom of Sn would shrink the crystal by 0.5 Å³, or 2% of a mean atom's volume. This state has no moments, and no run started with one on the solute.", "On Y the Sn would change the volume by +11.9 Å³, and has 12 Tl at 3.34 Å.", "Its binding energy with a vacancy of Tl at 3.35 Å is 0.02 eV, which is too little to tell from none. There the Sn, which is on Tl, moves 0.08 Å towards the empty site. With other neighbours it is −0.06 eV for Y at 3.35 Å. Each is counted from the solute and the vacancy in cells of their own, with every cell corrected for its strain. A lone vacancy takes 0.52 eV on Tl and 1.08 eV on Y, in the growth for which the heat of solution is given. A kind that takes over 0.3 eV more than the cheapest is rare, and its binding doesn't count.", "No site between the atoms was calculated. Each cell was relaxed again after the Sn, or a lone vacancy's neighbour, had been pushed 0.3 Å off its place, so that no symmetry could hold it. That gained no more than 0.02 eV. A lower form may still have been missed. Zero-point motion and the entropy of vibrations are left out.", "The remaining notes are on the crystal's structure and ground state.", "Learned potentials relaxed some other structures of this formula and put them higher, and DFT didn't calculate them, so one may still be lower.", "Spin–orbit coupling takes the ground state's density of states at the Fermi level from 0.49 to 0.60 per eV per atom."]}, "run_times": {"this_property": ["Choice of a supercell: 2 s on 16 vCPUs (AMD EPYC).", "r²SCAN single point, 3 runs (4 atoms, 1,500 k-points): 27 to 29 s each on 4 vCPUs (Intel Xeon), summing to 84 s.", "r²SCAN single point, 6 runs (5×5×5 k-mesh): from 2.0 min to 6.3 min (both of those: 47 atoms) on 16 vCPUs, summing to 22 min.", "r²SCAN relaxation in a fixed cell, 18 runs (18 k-points): from 15 s (48 atoms, 4 steps) to 3.0 min (48 atoms, 5 steps) on 16 vCPUs, summing to 23 min.", "Together these used 12 vCPU-hours.", "Its runs, timed or not, include those on the perfect crystal, but not any shared ones behind its elements' energies and its competing phases."]}}